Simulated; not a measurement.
{"formula": "CsKEu2I6", "space_group": "Amm2", "property": "Bader charges", "method": {"name": "r²SCAN+rVV10, with Bader's analysis of the density", "program": "our DFT code", "known_error": "In our tests on over 100 crystals, our DFT code's and VASP's mean charges of an element differed by 0.01 e in the median, and by about 0.3 e at most, in perchlorates, where our DFT code's match a calculation with all the electrons."}, "notes": ["A Bader charge is not an oxidation state: in a salt it's usually smaller, and in an alloy it also counts how the atoms share the space.", "Our own script averages the atoms' charges, and gives any maximum of the density on a bond between two like atoms of a non-metal or metalloid to those atoms.", "The values leave out spin–orbit coupling.", "The remaining notes are on the crystal's structure and ground state.", "r²SCAN can make the volume of a compound of divalent Eu 5% too small.", "r²SCAN puts europium's filled 4f states too high, so the real gap may be much wider than r²SCAN's.", "With spin–orbit coupling a gap in r²SCAN+rVV10 is usually too narrow, so it needn't be nearer the real one than the gap without.", "r²SCAN+rVV10 can choose the wrong magnetic order, or give one to a crystal that really has none."], "caution": "The crystal's structure or ground state is in some doubt; see the notes after the results.", "values": {"mean_charges_e": {"Cs": 0.85, "K": 0.88, "Eu": 1.46, "I": -0.78}, "mean_basin_volumes_Å3": {"Cs": 43.5, "K": 25.8, "Eu": 21.8, "I": 57.0}}, "structure": {"cell": {"a": 6.379, "b": 12.17, "c": 12.205}, "sites": [["Cs", "2a", 0, 0, 0], ["K", "2a", 0, 0, 0.4458], ["Eu", "4e", 0.5, 0.2478, 0.7468], ["I", "2b", 0.5, 0, 0.1777], ["I", "2b", 0.5, 0, 0.8257], ["I", "4d", 0, 0.238, 0.2546], ["I", "4e", 0.5, 0.1701, 0.4971]], "relaxed_in": "r²SCAN+rVV10", "starting_structure": "a calculated one, made by putting other elements into a structure from the Materials Project or the Crystallography Open Database and relaxing it with the learned potential PET-OMat"}, "ground_state": {"method": "r²SCAN+rVV10", "program": "our DFT code", "energy_above_hull_meV_per_atom": 53, "magnetic_order": "ferromagnetic", "kind_of_order_is_decided_in_this_method": false}, "notes_on_the_results": {"notes": ["The basins leave out 4% of the cell, where the density is under 0.001 electrons per bohr³.", "The remaining notes are on the crystal's structure and ground state.", "The magnetic order is undecided, since the lowest states are too close to rank with confidence.", "The gap depends on the order: in r²SCAN+rVV10 and on the same k-points, another state, with opposed spins and no net moment, has a gap that is 0.20 eV wider."]}, "run_times": {"this_property": ["Our DFT code, r²SCAN+rVV10 single point with Bader charges (10 atoms, 72 k-points, spin-polarised): 60 s on 16 vCPUs (Intel Xeon)."]}}